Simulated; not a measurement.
{"formula": "SiC", "space_group": "P3m1", "property": "point defect", "of": {"defect": "interstitial Li"}, "method": {"name": "r²SCAN supercell at one k-point, searched from several starting structures in PBEsol, corrected for its size, and set against HSE06's band edges", "program": "VASP 6.6.1, with our DFT code for the band edges and the permittivity, and pydefect 0.10.1 for the correction", "known_error": "This sort of defect wasn't checked systematically, but donors' levels deeper than 0.1 eV were 0.4 eV from measured ones on average, and anion vacancies' 0.6 eV; formation energies were 0.5 eV off for Schottky and Frenkel pairs, nearly all in halides, and a like calculation of neutral oxygen vacancies was 0.8 eV off."}, "notes": ["Charges from +1 to −1 were calculated, in a supercell of 120 atoms whose images lie 10.7 Å apart. There, at one mean-value k-point, away from Γ, VASP relaxed eight defect structures with PBEsol, and then, with r²SCAN, the best at each charge that the defect held. A relaxation stops, often at its first step in the second functional, once it is predicted to gain under 4 meV more in the first or 8 meV in the second, and that gain is counted. One that runs out of steps may have up to 50 meV left. The size correction (after Kumagai and Oba) uses a static permittivity of 9.8 to 10.2 by axis.", "Only its likeliest places were calculated, so a lower one may have been missed. Only the nearest neighbours are listed, so longer bonds may be left out. HSE06 often makes so wide a gap too narrow, by a few tenths of an eV or, in the widest, by over 2 eV, so levels may lie further from one edge or both than is given, and one just inside the true gap may be missed. The edges' error also passes into the formation energies of charged states, and of those with a shallow or localised carrier.", "The remaining notes are on the crystal's structure and ground state.", "The gap in r²SCAN is typically 20 to 30% too narrow, by our tests."], "caution": "Some of these results are doubtful; see the notes after them.", "values": {"host_band_gap_eV": 2.63, "stable_charges": [1, 0], "transition_levels": [{"charges": "+1/0", "above_valence_band_eV": 2.58, "below_conduction_band_eV": 0.05, "kind": "shallow donor"}], "formation_energy_with_fermi_level_at_valence_band_top_eV": {"+1": -0.08, "0": 2.5}, "formation_energy_with_fermi_level_in_mid_gap_eV": 1.23, "growth_for_these_energies": {"favours_the_defect": "most", "chemical_potentials_from_elements_at_0_K_eV": {"Li": -0.17}, "in_equilibrium_with": ["solid Li₄C₃ from OQMD", "solid Li₁₃Si₄ from the Materials Project"]}}, "structure": {"cell": {"a": 3.078, "c": 12.593}, "sites": [["Si", "1a", 0, 0, 0], ["Si", "1a", 0, 0, 0.4005], ["Si", "1b", "1/3", "2/3", 0.2001], ["Si", "1b", "1/3", "2/3", 0.6005], ["Si", "1c", "2/3", "1/3", 0.8003], ["C", "1a", 0, 0, 0.15], ["C", "1a", 0, 0, 0.5509], ["C", "1b", "1/3", "2/3", 0.3505], ["C", "1b", "1/3", "2/3", 0.7505], ["C", "1c", "2/3", "1/3", 0.9503]], "relaxed_in": "r²SCAN", "starting_structure": "a calculated one from the Materials Project"}, "ground_state": {"method": "r²SCAN", "program": "our DFT code", "energy_above_hull_meV_per_atom": 0, "magnetic_order": "none"}, "notes_on_the_results": {"notes": ["Aligned by the mean electrostatic potential, HSE06's valence-band top lies 0.49 eV below r²SCAN's, and its conduction-band bottom 0.02 eV above r²SCAN's, whose gap is 2.12 eV with the supercell's settings. Unless it is said below, a deep level stays put while those edges move, so its depth changes by that edge's shift.", "The level (+1/0) is shallow: no deeper state of its electron was found by a search that began in PBEsol, and a hydrogen-like model with a calculated band mass of 0.36 free-electron masses binds it by roughly 0.05 eV.", "At a charge of +1, it has 4 C at 1.89 Å and 6 Si at 2.26 Å.", "From its element at 0 K, whatever else that would form, it costs 0.17 eV less.", "With the Fermi level less than 0.08 eV above the valence-band top its energy is below zero, so it would form until it had pushed the Fermi level back.", "Another form of this crystal is 1 meV per atom lower, so this one may be unstable to a distortion that this supercell can't hold.", "The remaining notes are on the crystal's structure and ground state.", "Another structure of this formula is level with the crystal within the error of its estimate. The estimate rests on a stored DFT result in VASP's r²SCAN, shifted by a fit to the scale of our DFT code's r²SCAN. Only the shift depends on a structure that a learned potential relaxed."]}, "run_times": {"this_property": ["Our DFT code, r²SCAN single point (10 atoms, 144 k-points): 7 s on 4 vCPUs (AMD EPYC).", "Our DFT code, HSE06 single point with band energies (10 atoms, 144 k-points, bands at 1 k-point): 27 s on 16 vCPUs (AMD EPYC).", "Our DFT code, r²SCAN single point with band energies (10 atoms, 225 k-points, bands at 4 k-points): 5 s on 4 vCPUs (AMD EPYC).", "Our DFT code, r²SCAN DFPT Γ-point phonons, permittivity and Born charges with their ground state (10 atoms, 144 k-points, further k-points of its own for the field's response): 15 s on 16 vCPUs (AMD EPYC).", "pydefect, finite-size charge corrections, 8 runs: 2 to 3 s each on 4 vCPUs (AMD EPYC), summing to 22 s.", "Its runs, timed or not, include those on the perfect crystal, and any on an element, but not those behind its hull of competing phases."]}}